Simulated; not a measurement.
{"formula": "Mg", "space_group": "P6_3/mmc", "property": "relaxed structure and ground state", "method": {"name": "B3LYP", "program": "dft", "in_general": "The crystal is relaxed with density functional theory in a plane-wave PAW code, using B3LYP, a hybrid functional that was fitted to molecules, with a fifth of exact exchange, with spin. DFT starts from a learned potential's guess (PET-MAD or PET-OMat) where that lies near the starting structure, and from the starting structure too where the guess goes far. A few collinear magnetic orders are tried wherever a moment survives, and the relaxation keeps the starting symmetry unless such an order lowers it. All this is at 0 K, for perfectly ordered crystals, without zero-point energy, spin–orbit coupling, a Hubbard U or long-range dispersion forces. Here r²SCAN relaxes each crystal first and searches its magnetic orders. B3LYP then relaxes it again on a coarser k-mesh, and its energy is corrected to the usual mesh by the change that r²SCAN shows between the two. In HSE06, where we tested it, that leaves an error of about 2 meV per atom in an insulator, and up to 20 in a metal. Where both functionals give a crystal no moments and a gap of over 0.15 eV, and r²SCAN shows that the coarser mesh displaces its structure, that is corrected in the same way."}, "notes": ["B3LYP began from r²SCAN's result, and ran on a coarser k-mesh. Its energy is corrected to the usual mesh by the change that r²SCAN shows between the two, which in a metal leaves it uncertain by 5 to 20 meV per atom."], "values": {"volume_Å3_per_atom": 22.97, "density_g_per_cm3": 1.76, "formation_energy_eV_per_atom": 0.0, "band_gap_eV": 0.0, "magnetic_order": "none"}, "structure": {"cell": {"a": 3.222, "c": 5.11}, "sites": [["Mg", "2c", "1/3", "2/3", 0.25]], "relaxed_in": "B3LYP", "starting_structure": "a measured one from the Crystallography Open Database", "before_relaxation": {"space_group": "P6_3/mmc", "cell": {"a": 3.209, "c": 5.21}, "sites": [["Mg", "2c", "1/3", "2/3", 0.25]]}}, "measured": ["Measured at 298 K: a = 3.209 Å and c = 5.210 Å (Straumanis, Journal of Applied Physics, 1949; COD 9012001). The relaxed volume is 1.1% smaller."], "notes_on_the_results": {"notes": ["Relaxed Mg: space group P6_3/mmc, 2 atoms in the primitive cell, 22.97 Å³ per atom, 1.76 g/cm³", "Neighbours: Mg has 12 Mg (6 at 3.16 and 6 at 3.22 Å) [anticuboctahedron].", "Formation energy: 0.000 eV per atom, from hcp Mg (space group P6_3/mmc).", "Magnetism: no moments.", "r²SCAN had relaxed the crystal to 22.58 Å³ per atom.", "Band gap (B3LYP): none, so it is a metal."]}, "run_times": {"this_calculation": ["r²SCAN single point, 3 runs (2 atoms): from 1 s (1,152 k-points) to 3 s (5,733 k-points) on 4 vCPUs, summing to 7 s.", "r²SCAN relaxation, 2 runs (2 atoms): 9 s (2,560 k-points, 5 steps) and 13 s (5,733 k-points, 4 steps) on 4 vCPUs (Intel Xeon).", "B3LYP relaxation (2 atoms, 1,152 k-points, 4 steps): 36 s on 16 vCPUs (AMD EPYC).", "Together these used 12 vCPU-minutes."]}}